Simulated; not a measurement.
{"guest": "Ta", "face": "C54-TiSi₂(111)", "about": "Ta in place of Ti, from the face inwards. That bears on whether it gathers at the face of a growing film of TiSi2, or is buried in it. The face was cut from the crystal with a = 4.81, b = 8.27, c = 8.54 Å, with Si outermost.", "method": "Plane-wave PAW DFT in VASP 6.6.1, with its usual datasets at 450 eV. rev-vdW-DF2 made the structures, from the proposals of the learned potential PET-MAD. RPBE, BEEF-vdW and r²SCAN+rVV10 are single points on those, with all lengths scaled to each one's own lattice. The face is an ideal one, in a small cell with no other defect, and energies are electronic unless they say otherwise. The slab is Ti18Si36, 10.6 Å thick with its lowest 15 atoms held, in a cell of 0.68 nm² by 24.4 Å. Its k-mesh is 3×2 shifted for structures and 5×4 shifted for energies, which are extrapolated from a Gaussian smearing of 0.2 eV, and have a dipole correction. The slab's runs have no spin, and each state was tested for a magnet from one start in rev-vdW-DF2. As the clean slab relaxed, an atom moved by 1.07 Å from the ideal cut. Against rev-vdW-DF2's, lengths are +0.7% in RPBE, -0.1% in BEEF-vdW, -0.4% in r²SCAN+rVV10. The guest is counted from solid Ta, and the atom that it replaces from solid Ti, which needn't be in equilibrium with this compound.", "search": "One Ti atom was replaced in each of 3 of its planes. At each site, PET-MAD relaxed 32 starts up to 1.5 Å off the site, and DFT the lowest one or two that stayed within 2.4 Å of it and left the other atoms on theirs. Any structure in which whole planes of the film had slid was set aside, even if lower, since these values are for the unfaulted film. The guest may be lower between the atoms, on top of the face, or where a neighbour has filled the site, none of which is sought here, and nor is any barrier.", "known_errors": ["Our check against measurements, mostly quoted ones, had only lone atoms in pure metals, with no halogen and only two on a lattice site. It added the interstitials' zero-point energies. For the deepest H's energy against the enthalpy of solution in the bulk, in 14 cases (H), rev-vdW-DF2 was off by a mean 0.11 eV (24% of their mean size), and by 21% in the changes between them, which met our mark. The first figure is 42% in RPBE, 52% in BEEF-vdW and 23% in r²SCAN+rVV10. For the face's state against the deepest, beside the enthalpy of segregation, in 15 cases (C, S, Si and H), rev-vdW-DF2 was off by a mean 0.29 eV (23% of their mean size), and by 56% in the changes between them, which missed our mark. The first figure is 25% in RPBE, 25% in BEEF-vdW and 30% in r²SCAN+rVV10. Those on a lattice site were off by 0.70 eV (50%) and 0.75 eV (79%), against measurements that we had marked beforehand as weak.", "In random samples, the differences between a case's states and tops moved by a mean 0.01 eV (1% of their mean size) and at most 0.10 eV, in 174 cases, with two more k-points each way in rev-vdW-DF2. Lone atoms' formation energies then moved by a mean 0.01 eV (1% of their mean size) and at most 0.14 eV, in 171 cases. The Bader charges' grid wasn't tested.", "Our DFT code, a second code with its own datasets, differed on the energies between states and tops by a mean 0.02 eV (1% of their mean size) and at most 0.14 eV, in 122 cases, and in r²SCAN+rVV10 by a mean 0.02 eV (1% of their mean size) and at most 0.15 eV, in 122 cases. It didn't repeat the formation energies.", "On lattice sites, a larger slab moved those differences in rev-vdW-DF2 by a mean 0.11 eV (13% of their mean size) and at most 0.53 eV, in 18 cases, and the formation energies by a mean 0.09 eV (5% of their mean size) and at most 0.59 eV, in 20 cases.", "Between the atoms, a larger slab moved those differences in rev-vdW-DF2 by a mean 0.08 eV (4% of their mean size) and at most 0.37 eV, in 9 cases, and the formation energies by a mean 0.05 eV (4% of their mean size) and at most 0.20 eV, in 9 cases.", "With three times the starts, on the same potential, 1 of 119 states and 1 of 15 tops were new or over 0.05 eV lower."], "sites": [{"site_under_the_outermost_atoms_Å": 1.0, "the_guest_lies": "in the site", "formation_energy_eV": {"rev-vdW-DF2": 0.5, "RPBE": 0.41, "BEEF-vdW": 0.46, "r²SCAN+rVV10": 0.45, "range": "0.09 eV, 20% of their mean size", "signs": "agree"}, "energy_over_that_at_4.7_Å_eV": {"rev-vdW-DF2": 0.18, "RPBE": 0.17, "BEEF-vdW": 0.2, "r²SCAN+rVV10": 0.19, "range": "0.03 eV, 16% of their mean size", "signs": "agree"}, "in_rev-vdW-DF2": {"move_off_the_site_Å": 0.03, "height_over_the_clean_face's_outermost_atoms_Å": -1.0, "nearest_neighbours_Å": {"Si": [2.52, 2.56, 2.57, 2.61, 2.67, 2.69, 2.79, 2.81], "Ti": [3.13, 3.17, 3.19]}, "bader_charge_e": 0.72, "largest_move_of_a_film_atom_Å": 0.07, "it_and_its_neighbours_Å": "Ta 0.00 0.00 -1.00; Si -1.61 -1.88 -0.55; Si -0.88 -1.05 -3.15; Si -1.62 1.71 0.03; Si 2.33 1.09 -0.59; Si 2.11 -1.28 0.02; Si 0.76 0.91 -3.42; Si 2.21 -1.03 -2.35; Si -1.53 1.94 -2.34; Ti 0.79 2.93 -1.74; Ti 0.63 -3.01 -1.75; Ti -3.10 -0.05 -1.76"}}, {"site_under_the_outermost_atoms_Å": 1.8, "the_guest_lies": "in the site", "formation_energy_eV": {"rev-vdW-DF2": 0.46, "RPBE": 0.4, "BEEF-vdW": 0.4, "r²SCAN+rVV10": 0.44, "range": "0.06 eV, 14% of their mean size", "signs": "agree"}, "energy_over_that_at_4.7_Å_eV": {"rev-vdW-DF2": 0.15, "RPBE": 0.16, "BEEF-vdW": 0.14, "r²SCAN+rVV10": 0.17, "range": "0.03 eV, 19% of their mean size", "signs": "agree"}, "in_rev-vdW-DF2": {"move_off_the_site_Å": 0.03, "height_over_the_clean_face's_outermost_atoms_Å": -1.79, "nearest_neighbours_Å": {"Si": [2.62, 2.62, 2.63, 2.68, 2.76, 2.81, 2.83, 2.85, 2.91], "Ti": [3.13, 3.19, 3.21, 3.29]}, "bader_charge_e": 0.82, "largest_move_of_a_film_atom_Å": 0.05, "it_and_its_neighbours_Å": "Ta 0.00 0.00 -1.79; Si -2.36 -0.98 -2.36; Si 1.59 2.01 -2.35; Si -0.02 -2.06 -3.42; Si 1.54 -1.84 -0.58; Si -2.22 1.13 -0.60; Si 2.25 -1.02 -3.12; Si -1.51 1.98 -3.13; Si 0.77 0.87 -4.39; Si 1.48 1.74 0.02; Ti -0.78 -2.92 -0.98; Ti -0.64 3.02 -0.98; Ti 3.10 0.06 -0.97; Ti -1.57 -0.06 -4.68"}}, {"site_under_the_outermost_atoms_Å": 4.7, "the_guest_lies": "in the site", "formation_energy_eV": {"rev-vdW-DF2": 0.32, "RPBE": 0.24, "BEEF-vdW": 0.26, "r²SCAN+rVV10": 0.26, "range": "0.08 eV, 30% of their mean size", "signs": "agree"}, "in_rev-vdW-DF2": {"move_off_the_site_Å": 0.01, "height_over_the_clean_face's_outermost_atoms_Å": -4.69, "nearest_neighbours_Å": {"Si": [2.58, 2.59, 2.6, 2.62, 2.65, 2.76, 2.79, 2.8, 2.8, 2.82], "Ti": [3.17, 3.17, 3.22]}, "bader_charge_e": 0.74, "largest_move_of_a_film_atom_Å": 0.05, "it_and_its_neighbours_Å": "Ta 0.00 0.00 -4.69; Si 2.39 0.92 -4.38; Si -0.81 -1.02 -6.93; Si 0.06 2.06 -3.10; Si -1.56 -2.08 -4.36; Si -0.76 -0.94 -2.32; Si -2.21 1.01 -3.39; Si -1.50 1.96 -5.97; Si 0.83 0.92 -7.20; Si 2.27 -1.03 -5.98; Si 1.55 -1.98 -3.39; Ti 0.85 2.92 -5.60; Ti -3.04 -0.05 -5.60; Ti 0.70 -3.01 -5.59"}}], "run_times": ["rev-vdW-DF2 single points on a crystal at several volumes in VASP, 3 runs (1 to 6 atoms): 398 to 784 s each on 16 vCPUs (AMD EPYC).", "RPBE single points on a crystal at several volumes in VASP, 3 runs (1 to 6 atoms): 25 to 281 s each on 16 vCPUs (AMD EPYC).", "BEEF-vdW single points on a crystal at several volumes in VASP, 3 runs (1 to 6 atoms): 386 to 917 s each on 16 vCPUs (AMD EPYC).", "r²SCAN+rVV10 single points on a crystal at several volumes in VASP, 3 runs (1 to 6 atoms): 97 to 1,004 s each on 16 vCPUs (AMD EPYC).", "a search with the learned potential PET-MAD, 4 runs (54 atoms): 49 to 59 s each on 16 vCPUs (AMD EPYC, Intel Xeon).", "rev-vdW-DF2 relaxation of a slab in VASP, with the learned potential PET-MAD choosing the steps, 5 runs (54 atoms): 398 to 732 s each on 16 vCPUs (AMD EPYC).", "rev-vdW-DF2 single point on a slab in VASP, with Bader's charges by critic2, 4 runs (54 atoms): 532 to 620 s each on 16 vCPUs (AMD EPYC, Intel Xeon).", "RPBE, BEEF-vdW and r²SCAN+rVV10 single points on a slab in VASP, 4 runs (54 atoms): 1,650 to 3,305 s each on 16 vCPUs (AMD EPYC, Intel Xeon).", "rev-vdW-DF2 test for spin in VASP, 4 runs (54 atoms): 629 to 1,102 s each on 16 vCPUs (AMD EPYC, Intel Xeon)."]}